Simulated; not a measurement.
{"formula": "ScSi3", "space_group": "Cmcm", "property": "electron–phonon coupling and superconductivity", "method": {"name": "Harmonic phonons and their coupling to the electrons by linear response in r²SCAN, without spin–orbit coupling, and then the isotropic Eliashberg equations, with an assumed μ* of 0.13, the conventional value (arXiv:cond-mat/9604124), which we take at the phonons' root mean square energy", "program": "dft", "known_error": "In our tests on 39 superconductors it gave 0.3 to 5.5 times the measured transition temperature, and typically 1.3 times, on 20 its λ was typically 1.5 times the value inferred from experiment, and a few metals that hardly superconduct, or don't, got transitions of up to 12 K."}, "notes": ["The mesh of phonons stands for a supercell 11 Å wide. The electrons' smearing of 0.4 eV, with which the phonons were calculated, can hide a weak charge-density wave. For the sums over the Fermi surface, the phonons and their coupling were interpolated onto a much denser mesh.", "Our own script gets the gap at 0 K, which is Δ and not 2Δ, from the isotropic transition by Mitrović's fit, the coherence length from that gap, and the penetration depth from λ and the plasma energy, as means over directions for a crystal without defects."], "values": {"electron_phonon_coupling_lambda": 0.47, "lambda_by_the_element_that_moves": {"Sc": 0.11, "Si": 0.37}, "three_lowest_branches_share_of_lambda_percent": 14, "most_strongly_coupled_share_of_the_zone_that_gives_half_of_lambda_percent": 38, "superconducting_temperature_K": 1.4, "superconducting_temperature_at_other_mu_star_K": {"0.10": 2.6, "0.16": 0.67}, "superconducting_temperature_anisotropic_K": 1.7, "superconducting_temperature_by_mcmillans_formula_K": 1.6, "superconducting_temperature_by_allen_and_dynes_formula_K": 1.6, "superconducting_gap_meV": 0.22, "gap_spread_percent": 75, "london_penetration_depth_nm": 44, "coherence_length_nm": 510, "sommerfeld_coefficient_with_phonon_enhancement_mJ_per_K2_per_mol_of_formula_units": 4.2, "states_of_both_spins_at_fermi_level_per_eV_per_atom": 0.3, "plasma_energy_eV": 5.4, "root_mean_square_fermi_speed_1e6_m_per_s": 0.78, "coupling_weighted_logarithmic_mean_phonon_energy_meV": 25, "coupling_weighted_root_mean_square_phonon_energy_meV": 28, "lambda_times_mean_square_phonon_energy_meV2": 390, "phonon_energy_below_which_half_of_lambda_lies_meV": 25, "highest_phonon_energy_meV": 56}, "structure": {"cell": {"a": 3.724, "b": 19.437, "c": 3.686}, "sites": [["Sc", "4c", 0, 0.0816, 0.25], ["Si", "4c", 0, 0.4623, 0.25], ["Si", "4c", 0, 0.6886, 0.25], ["Si", "4c", 0, 0.8107, 0.25]], "relaxed_in": "r²SCAN", "starting_structure": "a calculated one from the Alexandria database"}, "ground_state": {"method": "r²SCAN", "program": "dft", "energy_above_hull_meV_per_atom": 113, "magnetic_order": "none"}, "notes_on_the_results": {"notes": ["The anisotropic transition temperature is from equations that let the gap vary over the Fermi surface, and follow the density of states away from the Fermi level. At a quarter of that temperature, the middle 90% of the states at the Fermi level have gaps of 0.16 to 0.34 meV, a spread of 75% of their mean.", "With an eighth of the points on the mesh for the Fermi surface, λ comes out within 1%, and the transition within 0.1 K. The full mesh's density of states is within 3% of the converged one. The phonons' own mesh wasn't refined. The phonons were calculated directly at none of the wavevectors that would double the primitive cell, so an instability there could be missed."]}, "run_times": {"this_property": ["r²SCAN single point, 2 runs (8 atoms): 5 s (72 k-points) and 14 s (720 k-points) on 4 vCPUs (Intel Xeon).", "r²SCAN relaxation, 2 runs (8 atoms, 5 steps): 6 s (720 k-points) and 10 s (280 k-points) on 16 vCPUs.", "r²SCAN DFPT electron–phonon coupling with its ground state, Boltzmann resistivity and Eliashberg equations (8 atoms, 243 k-points, 9-point q-mesh, 4,608-point fine k- and q-mesh): 25 min on 16 vCPUs (AMD EPYC).", "Together these used 6.7 vCPU-hours."]}}